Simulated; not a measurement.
{"formula": "CeIrH6", "space_group": "R-3m", "property": "orbital make-up of the electronic states", "method": {"name": "r²SCAN, with Löwdin's projections of the states", "program": "our DFT code", "known_error": "In our tests on 61 crystals, our DFT code and VASP agreed within 0.05 eV on a centre and 1 point on a share nine times in ten, but another choice of orbitals often changes a share by 10 to 60% of itself, and typically moves a centre by 0.1 eV, or by 0.3 for an early metal's d and 0.7 for a metal's p."}, "notes": ["Our DFT code projects the states on free atoms' orbitals, made orthogonal by Löwdin's method, and our own script averages over energy, so counts and shares are approximate.", "A shell's centre is the mean energy of the middle 80% of its filled states, over all its element's atoms, and its marks are the means around their 10% and 90% points. Its count includes its share of the bonds, so a formally empty shell has one too.", "Energies are from the valence-band top, and states are counted down to −12 eV, or −17 for Ce 5d. A shell may have gaps between its marks, so its centre is a mean and needn't be a level. Weight in a distant band can pull a mark far out, and the centre too.", "The shares of the highest filled and the lowest empty state are means over any states that are degenerate with them. Those within 0.3 eV can differ, since a flatter band nearby can outweigh that state.", "The rest of the states lies in shells that aren't named, such as most elements' outer s, or in no orbital, as between the atoms. Most metals' empty p shells aren't projected on, so their neighbours' counts and shares take in part of that weight.", "The d shell of Ce is wide enough to take in part of the neighbours' states, so its weight in the filled states can be too high.", "These states are calculated without spin–orbit coupling, which would split Ce 4f and Ir 5d.", "The remaining notes are on the crystal's structure and ground state.", "r²SCAN leaves the 4f electron of trivalent Ce at the Fermi level, which can make an insulator a metal. A partly filled 4f shell has several states in r²SCAN, and a calculation can end in one that is up to 0.1 eV per atom above the lowest.", "r²SCAN can choose the wrong magnetic order, or give one to a crystal that really has none."], "caution": "The crystal's structure or ground state is in some doubt; see the notes after the results.", "structure": {"cell": {"a": 4.625, "c": 11.838}, "sites": [["Ce", "3a", 0, 0, 0], ["Ir", "3b", 0, 0, 0.5], ["H", "18h", 0.1609, 0.8391, 0.2433]], "relaxed_in": "r²SCAN", "starting_structure": "a calculated one from the Open Quantum Materials Database"}, "values": {"filled_shells": {"Ce 5d": {"electrons_per_atom": 1.7, "centre_eV": -4.1, "lower_mark_eV": -7.1, "upper_mark_eV": -2.5}, "Ce 4f": {"electrons_per_atom": 1.2, "centre_eV": -0.34, "lower_mark_eV": -2.5, "upper_mark_eV": -0.1}, "Ir 5d": {"electrons_per_atom": 7.9, "centre_eV": -3.42, "lower_mark_eV": -6.6, "upper_mark_eV": -2.1}, "H 1s": {"electrons_per_atom": 1.1, "centre_eV": -4.62, "lower_mark_eV": -7.5, "upper_mark_eV": -2.2}}, "shares_within_0.3_eV_of_the_valence_band_top_percent": {"Ce 4f": 98, "Ir 5d": 1, "Ce 5d": 1}, "shares_within_0.3_eV_of_the_conduction_band_bottom_percent": {"Ce 4f": 96, "Ir 5d": 2, "Ce 5d": 1, "H 1s": 1}, "shares_of_the_highest_filled_state_percent": {"Ce 4f": 94, "H 1s": 5, "the rest": 1}, "shares_of_the_lowest_empty_state_percent": {"Ce 4f": 98, "Ir 5d": 1}, "other_spins_edge_below_the_valence_band_top_eV": 1.48, "other_spins_edge_above_the_conduction_band_bottom_eV": 0.64, "top_and_bottom_have_opposite_spins": false}, "ground_state": {"method": "r²SCAN", "program": "our DFT code", "energy_above_hull_meV_per_atom": 0, "magnetic_order": "ferromagnetic", "kind_of_order_is_decided_in_this_method": false}, "notes_on_the_results": {"notes": ["The remaining notes are on the crystal's structure and ground state.", "The magnetic order is undecided, since the lowest states are too close to rank with confidence.", "Beside the open 4f shell of trivalent Ce, the gap in r²SCAN usually opens at the 4f levels, and one of this size was typically a third of HSE06's in our tests."]}, "run_times": {"this_property": ["Our DFT code, r²SCAN single point with density of states (8 atoms, 8×8×8 k-mesh, 15×15×15 k-mesh for the density of states, spin-polarised): 20 s on 16 vCPUs (AMD EPYC)."]}}